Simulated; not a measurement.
{"formula": "Na3PaF8", "space_group": "I4/mmm", "property": "electronic permittivity and Born charges", "method": {"name": "HSE06 perturbation theory, with the ions held, on the structure from r²SCAN", "program": "dft", "known_error": "In our tests of HSE06 on 19 crystals without moments, the electronic permittivity was typically 2% from the measured one, and at worst 35% too low, but no tested crystal had Pa or a heavier actinide."}, "notes": ["The indices and the reflectance, at normal incidence, hold well below the gap and above the vibrations, and the polarisability is by Clausius and Mossotti's relation. A single permittivity is a mean over directions, and the single index and the reflectance follow from the mean electronic permittivity. The principal indices are listed lowest first, and the birefringence is their spread.", "Tensors have x along a and y in the plane of a and b, and a Born tensor is that of the atom at its site's listed position, with a row for each direction of the field. An element's sites are numbered in the structure's order.", "The structure's stability wasn't tested in HSE06.", "The values leave out spin–orbit coupling.", "The remaining notes are on the crystal's structure and ground state.", "Few compounds of Pa have been made, so a missing competing phase is likelier than usual.", "Where empty 5f levels set the gap, that in r²SCAN can be far narrower than a hybrid functional's, and we haven't tested it against measurement.", "With spin–orbit coupling a gap in r²SCAN is usually too narrow, so it needn't be nearer the real one than the gap without."], "values": {"electronic_permittivity": 2.11, "refractive_index": 1.45, "principal_refractive_indices": [1.445, 1.455, 1.455], "birefringence": 0.01, "reflectance_below_the_gap": 0.034, "electronic_polarisability_Å3_per_formula_unit": 10.2, "electronic_permittivity_tensor": [[2.12, 0, 0], [0, 2.12, 0], [0, 0, 2.09]], "born_charges_e": [{"site": "Na1", "mean": 1.12, "tensor": [[1.28, 0, 0], [0, 1.28, 0], [0, 0, 0.79]]}, {"site": "Na2", "mean": 1.13, "tensor": [[1.04, 0, 0], [0, 1.04, 0], [0, 0, 1.31]]}, {"site": "Pa", "mean": 5.34, "tensor": [[5.44, 0, 0], [0, 5.44, 0], [0, 0, 5.15]]}, {"site": "F", "mean": -1.09, "tensor": [[-1.1, -0.37, 0.42], [-0.37, -1.1, 0.42], [0.36, 0.36, -1.07]]}]}, "structure": {"cell": {"a": 5.423, "c": 10.817}, "sites": [["Na", "2a", 0, 0, 0], ["Na", "4d", 0, 0.5, 0.25], ["Pa", "2b", 0, 0, 0.5], ["F", "16m", 0.2351, 0.2351, 0.3822]], "relaxed_in": "r²SCAN", "starting_structure": "a measured one from the Crystallography Open Database"}, "ground_state": {"method": "r²SCAN", "program": "dft", "energy_above_hull_meV_per_atom": 0, "magnetic_order": "none"}, "run_times": {"this_property": ["HSE06 single point (12 atoms, 16 k-points): 14 s on 16 vCPUs (Intel Xeon).", "HSE06 DFPT permittivity and Born charges with their ground state (12 atoms, 16 k-points): 82 s on 16 vCPUs (Intel Xeon).", "Together these used 26 vCPU-minutes."]}}